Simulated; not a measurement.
{"series": "Bi adatoms at a close-packed step of metals' fcc (100) faces", "what_changes": "the substrate's metal", "about": "These values are gathered from the members' own records, and the series may have further members that aren't given here. A pair of members is compared in the methods that have both. The methods disagree on it if two put it in opposite orders, each by more than any stated margin, and it's otherwise too close to tell if one is within that margin. Signs are counted likewise. A percentage is null where the mean size is within the margin. Agreement between methods doesn't show that they're right.", "quantities": [{"quantity": "barrier for hopping along the step's foot, in eV", "methods_and_checks": ["Plane-wave PAW in the DFT code. Sites and paths were searched on a learned potential that was corrected to each member's first method, and were converged in every semilocal one, while any hybrid's values are single points. The steps lie only four to six rows apart, and wider terraces weren't tried. That, the slab's thinness and its k-mesh can each move a small value by a large part of itself. A barrier for hopping is the highest saddle on the lowest route that was found from the adatom's lowest site to a copy of it, less that site's energy. Against 5 measured barriers along steps, r²SCAN+rVV10's median error is 35% (0.27 eV), and against 10 measured Ehrlich–Schwoebel barriers it is 0.15 eV (120% of their mean size), with 0.68 eV the worst. PBEsol's are 39% and 136%, and RPBE's 30% and 98%. Always guessing the median measured value would err by 18% and 0.05 eV (44%), so both miss our marks. It was noticed afterwards that one measured descent probably counts from a trap at the step's brink. Counted so, r²SCAN+rVV10's median error falls to 0.10 eV (85%), which still misses. Real steps have kinks, at which descent can be easier."], "members": [{"member": "Al(100)", "r²SCAN+rVV10": 0.376, "PBEsol": 0.347, "RPBE": 0.329}, {"member": "fcc Co(100)", "note": "Its own record lists a doubt.", "RPBE": 0.239, "r²SCAN+rVV10": 0.212}, {"member": "Ni(100)", "RPBE": 0.278, "r²SCAN+rVV10": 0.384}, {"member": "Cu(100)", "r²SCAN+rVV10": 0.242, "PBEsol": 0.238, "RPBE": 0.208}, {"member": "Rh(100)", "note": "Its own record lists a doubt.", "PBEsol": 0.504, "r²SCAN+rVV10": 0.522, "RPBE": 0.448}, {"member": "Pd(100)", "note": "Its own record lists a doubt.", "PBEsol": 0.472, "r²SCAN+rVV10": 0.476, "RPBE": 0.422}, {"member": "Ag(100)", "r²SCAN+rVV10": 0.314, "PBEsol": 0.329, "RPBE": 0.283}, {"member": "Ir(100)", "r²SCAN+rVV10": 0.549, "PBEsol": 0.523, "RPBE": 0.479}, {"member": "Pt(100)", "note": "Its own record lists a doubt.", "r²SCAN+rVV10": 0.522, "PBEsol": 0.509, "RPBE": 0.467}, {"member": "Au(100)", "r²SCAN+rVV10": 0.395, "PBEsol": 0.412, "RPBE": 0.335}], "agreement": {"margin": 0.02, "RPBE against r²SCAN+rVV10": {"on_each_member's_sign": {"agree": 10, "disagree": 0}, "on_each_pair's_order": {"agree": 38, "disagree": 1, "too_close_to_tell": 6}, "mean_difference": -0.0504, "mean_absolute_difference_as_percent_of_the_mean_size": 14.0, "mean_absolute_difference_in_changes_between_members_as_percent_of_their_mean_size": 27.1}, "PBEsol against r²SCAN+rVV10": {"on_each_member's_sign": {"agree": 8, "disagree": 0}, "on_each_pair's_order": {"agree": 23, "disagree": 0, "too_close_to_tell": 5}, "mean_difference": -0.00775, "mean_absolute_difference_as_percent_of_the_mean_size": 3.7, "mean_absolute_difference_in_changes_between_members_as_percent_of_their_mean_size": 15.6}}}, {"quantity": "Ehrlich–Schwoebel barrier, by a hop, in eV", "methods_and_checks": ["Plane-wave PAW in the DFT code. Sites and paths were searched on a learned potential that was corrected to each member's first method, and were converged in every semilocal one, while any hybrid's values are single points. The steps lie only four to six rows apart, and wider terraces weren't tried. That, the slab's thinness and its k-mesh can each move a small value by a large part of itself. An Ehrlich–Schwoebel barrier is the descent's saddle less that of the terrace's hop. Against 5 measured barriers along steps, r²SCAN+rVV10's median error is 35% (0.27 eV), and against 10 measured Ehrlich–Schwoebel barriers it is 0.15 eV (120% of their mean size), with 0.68 eV the worst. PBEsol's are 39% and 136%, and RPBE's 30% and 98%. Always guessing the median measured value would err by 18% and 0.05 eV (44%), so both miss our marks. It was noticed afterwards that one measured descent probably counts from a trap at the step's brink. Counted so, r²SCAN+rVV10's median error falls to 0.10 eV (85%), which still misses. Real steps have kinks, at which descent can be easier."], "members": [{"member": "Al(100)", "r²SCAN+rVV10": 0.247, "PBEsol": 0.278, "RPBE": 0.182}, {"member": "fcc Co(100)", "note": "Its own record lists a doubt.", "RPBE": 0.33, "r²SCAN+rVV10": 0.217}, {"member": "Ni(100)", "RPBE": 0.395, "r²SCAN+rVV10": 0.656}, {"member": "Cu(100)", "r²SCAN+rVV10": 0.488, "PBEsol": 0.482, "RPBE": 0.37}, {"member": "Rh(100)", "note": "Its own record lists a doubt.", "PBEsol": 0.466, "r²SCAN+rVV10": 0.507, "RPBE": 0.372}, {"member": "Pd(100)", "note": "Its own record lists a doubt.", "PBEsol": 0.456, "r²SCAN+rVV10": 0.516, "RPBE": 0.381}, {"member": "Ag(100)", "r²SCAN+rVV10": 0.395, "PBEsol": 0.408, "RPBE": 0.309}, {"member": "Ir(100)", "r²SCAN+rVV10": 0.326, "PBEsol": 0.294, "RPBE": 0.221}, {"member": "Pt(100)", "note": "Its own record lists a doubt.", "r²SCAN+rVV10": 0.24, "PBEsol": 0.22, "RPBE": 0.151}, {"member": "Au(100)", "r²SCAN+rVV10": 0.216, "PBEsol": 0.249, "RPBE": 0.143}], "agreement": {"margin": 0.02, "RPBE against r²SCAN+rVV10": {"on_each_member's_sign": {"agree": 10, "disagree": 0}, "on_each_pair's_order": {"agree": 34, "disagree": 4, "too_close_to_tell": 7}, "mean_difference": -0.0954, "mean_absolute_difference_as_percent_of_the_mean_size": 31.0, "mean_absolute_difference_in_changes_between_members_as_percent_of_their_mean_size": 52.3}, "PBEsol against r²SCAN+rVV10": {"on_each_member's_sign": {"agree": 8, "disagree": 0}, "on_each_pair's_order": {"agree": 22, "disagree": 2, "too_close_to_tell": 4}, "mean_difference": -0.0103, "mean_absolute_difference_as_percent_of_the_mean_size": 8.0, "mean_absolute_difference_in_changes_between_members_as_percent_of_their_mean_size": 27.4}}}, {"quantity": "Ehrlich–Schwoebel barrier, by exchange, in eV", "methods_and_checks": ["Plane-wave PAW in the DFT code. Sites and paths were searched on a learned potential that was corrected to each member's first method, and were converged in every semilocal one, while any hybrid's values are single points. The steps lie only four to six rows apart, and wider terraces weren't tried. That, the slab's thinness and its k-mesh can each move a small value by a large part of itself. An Ehrlich–Schwoebel barrier is the descent's saddle less that of the terrace's hop. Against 5 measured barriers along steps, r²SCAN+rVV10's median error is 35% (0.27 eV), and against 10 measured Ehrlich–Schwoebel barriers it is 0.15 eV (120% of their mean size), with 0.68 eV the worst. PBEsol's are 39% and 136%, and RPBE's 30% and 98%. Always guessing the median measured value would err by 18% and 0.05 eV (44%), so both miss our marks. It was noticed afterwards that one measured descent probably counts from a trap at the step's brink. Counted so, r²SCAN+rVV10's median error falls to 0.10 eV (85%), which still misses. Real steps have kinks, at which descent can be easier."], "members": [{"member": "Al(100)", "r²SCAN+rVV10": 0.421, "PBEsol": 0.389, "RPBE": 0.406}, {"member": "fcc Co(100)", "note": "Its own record lists a doubt.", "RPBE": 0.463, "r²SCAN+rVV10": 0.318}, {"member": "Ni(100)", "RPBE": 0.372, "r²SCAN+rVV10": 0.492}, {"member": "Cu(100)", "r²SCAN+rVV10": 0.009, "PBEsol": 0.007, "RPBE": -0.05}, {"member": "Rh(100)", "note": "Its own record lists a doubt.", "PBEsol": 0.778, "r²SCAN+rVV10": 0.699, "RPBE": 0.651}, {"member": "Pd(100)", "note": "Its own record lists a doubt.", "PBEsol": -0.036, "r²SCAN+rVV10": -0.023, "RPBE": -0.101}, {"member": "Ag(100)", "r²SCAN+rVV10": -0.178, "PBEsol": -0.186, "RPBE": -0.221}, {"member": "Pt(100)", "note": "Its own record lists a doubt.", "r²SCAN+rVV10": 0.452, "PBEsol": 0.513, "RPBE": 0.388}, {"member": "Au(100)", "r²SCAN+rVV10": -0.054, "PBEsol": -0.031, "RPBE": -0.133}], "agreement": {"margin": 0.02, "RPBE against r²SCAN+rVV10": {"on_each_member's_sign": {"agree": 8, "disagree": 0, "too_close_to_tell": 1}, "on_each_pair's_order": {"agree": 30, "disagree": 4, "too_close_to_tell": 2}, "mean_difference": -0.0401, "mean_absolute_difference_as_percent_of_the_mean_size": 24.6, "mean_absolute_difference_in_changes_between_members_as_percent_of_their_mean_size": 20.6}, "PBEsol against r²SCAN+rVV10": {"on_each_member's_sign": {"agree": 6, "disagree": 0, "too_close_to_tell": 1}, "on_each_pair's_order": {"agree": 20, "disagree": 0, "too_close_to_tell": 1}, "mean_difference": 0.0154, "mean_absolute_difference_as_percent_of_the_mean_size": 11.9, "mean_absolute_difference_in_changes_between_members_as_percent_of_their_mean_size": 12.5}}}, {"quantity": "energy at the step's foot, from the terrace, in eV", "methods_and_checks": ["Plane-wave PAW in the DFT code. Sites and paths were searched on a learned potential that was corrected to each member's first method, and were converged in every semilocal one, while any hybrid's values are single points. The steps lie only four to six rows apart, and wider terraces weren't tried. That, the slab's thinness and its k-mesh can each move a small value by a large part of itself. It is negative where the step's foot binds the adatom more strongly than the terrace does. It wasn't checked against measurements."], "members": [{"member": "Al(100)", "r²SCAN+rVV10": -0.007, "PBEsol": -0.071, "RPBE": 0.021}, {"member": "fcc Co(100)", "note": "Its own record lists a doubt.", "RPBE": -0.262, "r²SCAN+rVV10": -0.527}, {"member": "Ni(100)", "RPBE": -0.198, "r²SCAN+rVV10": -0.219}, {"member": "Cu(100)", "r²SCAN+rVV10": -0.369, "PBEsol": -0.37, "RPBE": -0.251}, {"member": "Rh(100)", "note": "Its own record lists a doubt.", "PBEsol": -0.22, "r²SCAN+rVV10": -0.202, "RPBE": -0.124}, {"member": "Pd(100)", "note": "Its own record lists a doubt.", "PBEsol": -0.317, "r²SCAN+rVV10": -0.276, "RPBE": -0.21}, {"member": "Ag(100)", "r²SCAN+rVV10": -0.235, "PBEsol": -0.24, "RPBE": -0.101}, {"member": "Ir(100)", "r²SCAN+rVV10": 0.087, "PBEsol": 0.05, "RPBE": 0.141}, {"member": "Pt(100)", "note": "Its own record lists a doubt.", "r²SCAN+rVV10": 0.032, "PBEsol": 0.021, "RPBE": 0.093}, {"member": "Au(100)", "r²SCAN+rVV10": 0.02, "PBEsol": 0.01, "RPBE": 0.1}], "agreement": {"margin": 0.02, "RPBE against r²SCAN+rVV10": {"on_each_member's_sign": {"agree": 8, "disagree": 0, "too_close_to_tell": 2}, "on_each_pair's_order": {"agree": 39, "disagree": 1, "too_close_to_tell": 5}, "mean_difference": 0.0905, "mean_absolute_difference_as_percent_of_the_mean_size": 45.8, "mean_absolute_difference_in_changes_between_members_as_percent_of_their_mean_size": 31.6}, "PBEsol against r²SCAN+rVV10": {"on_each_member's_sign": {"agree": 6, "disagree": 0, "too_close_to_tell": 2}, "on_each_pair's_order": {"agree": 26, "disagree": 0, "too_close_to_tell": 2}, "mean_difference": -0.0234, "mean_absolute_difference_as_percent_of_the_mean_size": 15.2, "mean_absolute_difference_in_changes_between_members_as_percent_of_their_mean_size": 12.5}}}, {"quantity": "adsorption energy at the step's foot, in eV", "methods_and_checks": ["Plane-wave PAW in the DFT code. Sites and paths were searched on a learned potential that was corrected to each member's first method, and were converged in every semilocal one, while any hybrid's values are single points. The steps lie only four to six rows apart, and wider terraces weren't tried. That, the slab's thinness and its k-mesh can each move a small value by a large part of itself. An adsorption energy is from the clean slab and the free atom, and is negative where the atom binds. Against 26 measured adsorption energies of metal atoms, nearly all on metals, r²SCAN+rVV10's median error is 26% (0.53 eV; always guessing the measured median gives 15%), and it binds too strongly in 21. That misses our mark of 10%."], "members": [{"member": "Al(100)", "r²SCAN+rVV10": -3.245, "PBEsol": -3.618, "RPBE": -2.766}, {"member": "fcc Co(100)", "note": "Its own record lists a doubt.", "RPBE": -3.579, "r²SCAN+rVV10": -4.199}, {"member": "Ni(100)", "RPBE": -3.796, "r²SCAN+rVV10": -4.537}, {"member": "Cu(100)", "r²SCAN+rVV10": -3.806, "PBEsol": -4.086, "RPBE": -2.983}, {"member": "Rh(100)", "note": "Its own record lists a doubt.", "PBEsol": -5.57, "r²SCAN+rVV10": -5.285, "RPBE": -4.37}, {"member": "Pd(100)", "note": "Its own record lists a doubt.", "PBEsol": -5.475, "r²SCAN+rVV10": -5.062, "RPBE": -4.205}, {"member": "Ag(100)", "r²SCAN+rVV10": -3.172, "PBEsol": -3.521, "RPBE": -2.374}, {"member": "Ir(100)", "r²SCAN+rVV10": -5.392, "PBEsol": -5.618, "RPBE": -4.461}, {"member": "Pt(100)", "note": "Its own record lists a doubt.", "r²SCAN+rVV10": -5.288, "PBEsol": -5.531, "RPBE": -4.36}, {"member": "Au(100)", "r²SCAN+rVV10": -3.505, "PBEsol": -3.902, "RPBE": -2.733}], "agreement": {"margin": 0.02, "all methods": {"on_each_member's_sign": {"agree": 10, "disagree": 0}, "on_each_pair's_order": {"agree": 43, "disagree": 1, "too_close_to_tell": 1}}, "RPBE against r²SCAN+rVV10": {"on_each_member's_sign": {"agree": 10, "disagree": 0}, "on_each_pair's_order": {"agree": 43, "disagree": 1, "too_close_to_tell": 1}, "mean_difference": 0.786, "mean_absolute_difference_as_percent_of_the_mean_size": 18.1, "mean_absolute_difference_in_changes_between_members_as_percent_of_their_mean_size": 15.6}, "PBEsol against r²SCAN+rVV10": {"on_each_member's_sign": {"agree": 8, "disagree": 0}, "on_each_pair's_order": {"agree": 27, "disagree": 0, "too_close_to_tell": 1}, "mean_difference": -0.321, "mean_absolute_difference_as_percent_of_the_mean_size": 7.4, "mean_absolute_difference_in_changes_between_members_as_percent_of_their_mean_size": 7.5}}}]}